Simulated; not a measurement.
{"formula": "La2Ga5Al3", "space_group": "Ibam", "property": "optical response and colour of a metal", "method": {"name": "r²SCAN", "program": "dft", "known_error": "In our tests on 21 metals, its reflectance near 633 nm missed the measured one by 4 percentage points in the median, but by 19 to 28 in copper, TiN and AuAl₂, and in an earlier test by 38 in VN."}, "notes": ["The spectrum is that of independent particles, without local fields or spin–orbit coupling. The free electrons' damping isn't calculated, but taken as 0.1 eV. The transitions between bands are smeared by 0.1 eV, and their lifetimes, which would smooth peaks and dips, are left out.", "A reflectance is a flat surface's at normal incidence, and the colour is that of its mirror reflection in daylight. They and ε are means over polarisations. The film is free-standing and has that mean ε, and the sunlight is AM1.5G. The sphere is far smaller than the wavelength, and a value for a range is a mean over photon energy.", "r²SCAN misplaces the f levels of La, so the transitions from or to them are unreliable.", "The lowest plasmon is taken as the first energy at which ε₁ rises through zero with an ε₂ under 2, or under 5 if that zero is sharp. The strongest peak of energy loss can lie far higher. Over 8 eV ε₁ often grazes zero, so the plasmon can be many eV wide, and another zero could have counted. Its energy hasn't been tested against measurement."], "structure": {"cell": {"a": 10.337, "b": 12.652, "c": 6.31}, "sites": [["La", "8j", 0.2398, 0.1257, 0], ["Ga", "4a", 0, 0, 0.25], ["Ga", "8g", 0, 0.2665, 0.25], ["Ga", "8j", 0.1409, 0.3838, 0], ["Al", "4b", 0.5, 0, 0.25], ["Al", "8j", 0.1166, 0.868, 0]], "relaxed_in": "r²SCAN", "starting_structure": "a calculated one from the Alexandria database"}, "values": {"unscreened_plasma_energy_of_free_electrons_eV": 3.78, "least_unscreened_plasma_energy_over_polarisations_eV": 2.92, "polarisation_of_plasmon_and_onset": "along c", "lowest_plasmon_eV": 13.44, "interband_onset_eV": null, "reflectance_percent": {"450 nm": 63, "550 nm": 62, "633 nm": 63, "650 nm": 64}, "permittivity_at_633_nm": {"ε1": -5.9, "ε2": 28}, "interband_ε2": {"0.5 eV": 84, "0.75 eV": 66, "1 eV": 51, "1.25 eV": 43, "1.5 eV": 38, "2 eV": 28, "3 eV": 19, "5 eV": 6.3}, "plasmonic_quality_−ε1/ε2_at_633_nm": 0.21, "colour_CIELAB": {"L*": 83, "a*": 1, "b*": -1, "C*": 1}, "sunlight_absorbed_by_an_opaque_piece_percent": 34, "daylight_through_a_10_nm_film_percent": 16, "width_of_hyperbolic_range_eV": 0.0, "absorption_of_a_small_sphere_in_water_um2_per_um3": {"400 to 700 nm": 11, "700 to 1350 nm": 3.4}, "mean_interband_ε2_from_800_to_2500_nm": 54}, "ground_state": {"method": "r²SCAN", "program": "dft", "energy_above_hull_meV_per_atom": 37, "magnetic_order": "none"}, "notes_on_the_results": {"notes": ["The free electrons' plasma energy is 3.78 eV (2.9 along a, 3.9 along b and 4.3 along c). The plasmon is given for light polarised along c, where the crystal conducts best. With the transitions between bands, the lowest plasmon lies at 13.44 eV, where that polarisation's ε₁ rises through zero and ε₂, with the free electrons' part, is 0.15.", "For light polarised along c, the ε₂ of the transitions between bands is already over 1 at 0.3 eV, the lowest energy that is looked at, so no onset is given. A clear window, in which it stays under 1 just above the plasmon, is looked for only where the plasmon lies under 5 eV.", "At 633 nm, depending on the polarisation, it reflects 60% along a, 64% along b and 65% along c, a contrast of 5 points.", "The absorption of a small sphere of it in water has no strong, clear peak between 0.5 and 5 eV, but rises to 75 μm² per μm³ by 5 eV. The sphere's plasmon needs ε₁ near −3.5 and a small ε₂.", "From 0.46 eV to 1.81 eV, ε₁ is negative for one polarisation and positive for another. But to count as hyperbolic it has to be larger in size than ε₂ in both, and no such range is 0.05 eV wide. Within that stretch it comes nearest at 0.80 eV, where ε is 16 + 49i along a, −19 + 71i along b and −31 + 76i along c."]}, "run_times": {"this_property": ["r²SCAN single point with independent-particle optics (20 atoms, 192 k-points, 96-point k-mesh for the optics, 264 bands, k·p interpolation between the k-points): 89 s on 16 vCPUs (AMD EPYC)."]}}